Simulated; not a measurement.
{"what": "The passage of one Rh atom through graphene with a Stone–Wales defect.", "series": ["Metals through graphene with a Stone–Wales defect (the metal changes)", "Rh through openings in graphene (the opening changes)", "Rh through sheets with a Stone–Wales defect (the sheet changes)"], "method": "Plane-wave PAW DFT in our DFT code, with a smooth cutoff about 450 eV, Gaussian smearing of 0.05 eV, a dipole correction and a search for lower electronic states at each minimum and top. Structures, and every value that names no other method, are from r²SCAN+rVV10 on a shifted 2×2 k-mesh, at its own lattice constant. The values of HSE06+rVV10, rev-vdW-DF2, RPBE are single points at those structures, and not their own minima or saddles. HSE06's rVV10 has our DFT code's own fitted damping. RPBE has no dispersion. Each value under energies includes the change that r²SCAN+rVV10 gave on a shifted 4×4 k-mesh. The periodic cell is neutral, with one guest, and the sheet free-standing, with no substrate, metal film or field. Energies are static, with no zero-point or thermal terms, and with collinear spin and no spin–orbit coupling.", "search": "The learned potential PET-MAD-S 1.6 proposed the structures: it dropped the atom on up to ten spots of each face (or of one, where they're alike) and put it at 16 random places in the sheet, all within 2.5 Å of the defect's middle, and relaxed 14 ways through, of which 1 had its minima relaxed in DFT. The minima and tops given here were then relaxed in r²SCAN+rVV10, with every atom free and the cell fixed, the tops by a climbing elastic band. The atom was also dropped into the widest channel in r²SCAN+rVV10 itself. The path is the lowest over all those hops, which may be joined through copies by symmetry. Hops that looked far lower than the highest weren't climbed. No path was tried on which the atom stays behind in place of one of the sheet's, so a lower route may exist.", "lab_check": "The barriers are unchecked, as we found no measured one for a metal's passage through a known opening. Against related measurements, mostly on supported sheets or bulk crystals, r²SCAN+rVV10 missed two of our marks. Taking a top under the free atom's energy plus 0.3 eV as passable, it gave 4 of 5 reported outcomes (3 of them inferred with DFT's help), but not the only one that was blocked, Au at bilayer silica. For K on graphene it gave a binding 46% (0.46 eV) stronger, and a height just over 7% lower, than those on graphite, against marks of 25% and 7%. It met our marks on 6 bond lengths in graphene's holes (1.2% off on average; 4 are EXAFS fits of N-doped carbon powders) and on adatoms' sites and magnetism (5 of 6 right, but not Co's site).", "known_errors": "The search can miss a lower path or minimum. A second one, with other random starts and twice the effort, moved 5 of 58 random cases' barriers by over 0.1 eV: one down by 0.4 eV (53%), and four up by 8 to 14%. Another learned potential led DFT to a barrier over 0.1 eV lower in 2 of 27 (by 4 to 5%), and to such a deeper minimum in 1 of 28 (by 7% of its binding). Cells about twice as large moved 10 barriers by 0.05 eV on average (1.5% of their mean, but 45% of the smallest), and their binding energies by up to 7%, though the cases that depend most on the k-mesh weren't among them. In 4 cases VASP, on the same structures, differed by up to 0.02 eV in the barrier (at most 8%) and up to 0.13 eV in the binding energy (29% of that one).", "definitions": "A minimum counts if the guest has pulled none of the sheet's atoms from its place and lies within 3.3 Å of the defect's axis, or else only where no other was found. A landing is the lowest such one that an atom dropped from that side relaxed into, which can lie within the sheet, or at which the proposed paths stopped at over 0.5 Å from the middle on that side, if the way from there has the same top. A barrier is the path's top over that landing, so it leaves out the energy to get away again afterwards. The binding energy is the free atom's and the empty sheet's, less that of the deepest minimum that counts, which needn't lie on the path. A height is over the sheet's middle plane, as that lies about the atom. The solid metal is fcc Rh.", "empty_sheet": {"cell": "C72", "unstrained_lattice_constant_A": 2.455, "faces_are_alike": true, "widest_straight_channel_radius_to_the_nuclei_A": 1.5, "buckling_A": 1.22, "cell_moment_muB": {"r²SCAN+rVV10": 0.0, "HSE06+rVV10": 0.0, "rev-vdW-DF2": 0.0, "RPBE": 0.0}, "work_function_of_the_upper_face_eV": 4.31, "about": "This is the lowest form that was found from starts near the plain cut. One whose atoms have hopped to other sites could be lower.", "largest_move_as_the_opening_relaxed_A": 0.65}, "free_atom_moment_muB": {"r²SCAN+rVV10": 3.0, "HSE06+rVV10": 3.0, "rev-vdW-DF2": 3.0, "RPBE": 3.0}, "outcome": "In the atom's deepest minimum the rotated bond has turned back, so the defect is gone, which gains the sheet alone 5.3 eV in r²SCAN+rVV10. The lowest path that was found goes by way of that healed sheet, so its top is no barrier for passing through the defect, and neither that nor a binding energy is given.", "landing_from_above": {"height_A": 1.8, "nearest_neighbours_A": {"C": [2.28, 2.28, 2.3, 2.31, 2.31, 2.32]}, "guest_hirshfeld_moment_muB": 0.86, "guest_bader_charge_e": 0.33, "sheet_bonds_opened": ["C–C from 1.47 to 2.45 Å", "C–C from 1.47 to 2.47 Å"], "sheet_bonds_made": ["C–C from 2.45 to 1.43 Å", "C–C from 2.45 to 1.41 Å"], "largest_move_of_a_sheet_atom_A": 0.97, "cell_moment_muB": {"r²SCAN+rVV10": 1.0, "HSE06+rVV10": 1.0, "rev-vdW-DF2": 1.0, "RPBE": 1.0}, "work_function_of_the_upper_face_eV": 4.13}, "top_of_the_path": {"height_A": -0.69, "nearest_neighbours_A": {"C": [1.85, 1.94, 1.98, 2.13]}, "guest_hirshfeld_moment_muB": 0.03, "guest_bader_charge_e": 0.5, "sheet_bonds_opened": ["C–C from 1.47 to 3.17 Å", "C–C from 1.47 to 3.39 Å"], "largest_move_of_a_sheet_atom_A": 2.65, "cell_moment_muB": {"r²SCAN+rVV10": 1.0, "HSE06+rVV10": 1.0, "rev-vdW-DF2": 0.98, "RPBE": 1.0}, "work_function_of_the_upper_face_eV": 4.76, "energy_of_bending_the_sheet_alone_eV": 8.08}, "path": {"about": "From above to below, in r²SCAN+rVV10, without the finer mesh. Energies count from the landing from above, and the images' include the smearing's entropy.", "steps": [{"minimum_eV": 0.0, "height_A": 1.8, "nearest_neighbours_A": {"C": [2.28, 2.28, 2.3, 2.31, 2.31, 2.32]}}, {"hop": "a copy of another by symmetry", "top_eV": 6.69, "images_height_A": [1.8, 1.99, 1.84, 1.58, 1.5, 1.35, 1.21, 0.84, 0.77], "images_eV": [0.0, 0.14, 0.58, 5.64, 6.28, 6.26, 6.45, 6.69, 6.64], "images_cell_moment_muB": [1.0, 1.0, 1.0, 1.0, 1.0, 1.0, 1.0, 1.0, 1.0]}, {"minimum_eV": 6.64, "height_A": 0.77, "nearest_neighbours_A": {"C": [1.9, 1.9, 2.11, 2.14, 2.31, 2.31]}}, {"hop": "a copy of another by symmetry", "top_eV": 7.58, "images_height_A": [0.77, 0.37, -0.69, -1.16, -1.2], "images_eV": [6.64, 6.93, 7.58, 5.78, 5.47], "images_cell_moment_muB": [1.0, 1.0, 1.0, 1.0, 1.0]}, {"minimum_eV": 5.47, "height_A": -1.2, "nearest_neighbours_A": {"C": [1.91, 1.92, 1.94, 2.03]}}, {"hop": "a copy of another by symmetry", "top_eV": 6.94, "images_height_A": [-1.2, -1.19, -1.5, -2.0, -2.01, -1.85], "images_eV": [5.47, 5.53, 6.94, 5.55, 4.72, 4.79], "images_cell_moment_muB": [1.0, 1.0, 1.0, 1.0, 1.0, 1.0], "its_dips_relaxed": [{"minimum_eV": 4.65, "height_A": -1.89, "nearest_neighbours_A": {"C": [2.0, 2.14, 2.35, 2.35]}}]}, {"minimum_eV": 4.79, "height_A": -1.85, "nearest_neighbours_A": {"C": [2.12, 2.16, 2.3, 2.37]}}, {"hop": "climbed", "top_eV": 6.1, "images_height_A": [-1.85, -2.02, -1.95, -1.89, -1.65, -1.96, -1.8], "images_eV": [4.79, 4.85, 5.58, 5.64, 6.1, 0.12, 0.0], "images_cell_moment_muB": [1.0, 1.0, 1.0, 1.0, 1.0, 1.0, 1.0]}, {"minimum_eV": 0.0, "height_A": -1.8, "nearest_neighbours_A": {"C": [2.28, 2.28, 2.3, 2.31, 2.31, 2.32]}}], "crosses_this_far_from_the_axis_A": 0.1}, "structures": {"about": "Cartesian positions in Å, from r²SCAN+rVV10, of the guest and of 24 of the sheet's atoms about its way.", "cell": [[14.728, 0.0, 0.0], [-7.364, 12.755, 0.0], [0.0, 0.0, 14.0]], "empty": ["C -0.31 -0.54 -0.22", "C 0.31 0.54 0.22", "C -1.68 2.41 0.21", "C -0.36 1.84 0.38", "C -1.77 3.87 0.25", "C 1.77 -3.87 -0.25", "C 0.36 -1.84 -0.38", "C 1.68 -2.41 -0.21", "C 1.77 0.61 0.38", "C 2.93 -0.25 0.21", "C 0.72 2.67 0.61", "C 1.95 1.96 0.61", "C 0.66 4.04 0.56", "C 2.92 -1.69 0.00", "C 4.24 0.40 0.25", "C 3.17 2.60 0.56", "C 4.34 1.82 0.37", "C -3.17 -2.60 -0.55", "C -2.93 0.25 -0.21", "C -1.77 -0.61 -0.38", "C -2.92 1.69 0.00", "C -0.66 -4.04 -0.55", "C -1.95 -1.96 -0.61", "C -0.72 -2.67 -0.61"], "landing_from_above": ["Rh 1.84 -1.07 1.81", "C 0.61 -0.35 0.03", "C -0.63 0.36 0.03", "C -1.84 2.48 0.01", "C -0.62 1.77 0.02", "C -1.84 3.90 0.01", "C 1.84 -3.91 -0.01", "C 0.60 -1.78 0.00", "C 1.84 -2.50 0.00", "C 1.84 0.37 0.00", "C 3.08 -0.34 0.00", "C 0.61 2.49 0.00", "C 1.84 1.79 -0.01", "C 0.61 3.90 0.00", "C 3.07 -1.77 0.03", "C 4.31 0.36 0.00", "C 3.07 2.49 -0.02", "C 4.30 1.78 -0.02", "C -3.07 -2.48 0.00", "C -3.07 0.36 0.02", "C -1.84 -0.35 0.02", "C -3.07 1.77 0.01", "C -0.62 -3.90 -0.02", "C -1.85 -1.77 0.01", "C -0.63 -2.49 0.00"], "top_of_the_path": ["Rh 0.57 -0.11 -1.38", "C -1.46 -0.01 -2.04", "C -0.78 1.13 -2.12", "C -1.80 2.49 -0.42", "C -0.55 1.97 -0.94", "C -1.80 3.88 -0.09", "C 1.87 -3.91 0.00", "C 0.64 -1.86 -0.54", "C 1.86 -2.50 -0.16", "C 2.03 0.39 -0.37", "C 3.15 -0.35 -0.01", "C 0.70 2.55 -0.46", "C 1.93 1.81 -0.27", "C 0.67 3.90 -0.09", "C 3.10 -1.78 0.00", "C 4.35 0.35 0.20", "C 3.13 2.49 0.05", "C 4.35 1.77 0.20", "C -3.06 -2.53 -0.05", "C -3.13 0.31 -0.39", "C -2.10 -0.53 -0.96", "C -3.04 1.74 -0.32", "C -0.60 -3.93 -0.08", "C -1.89 -1.88 -0.47", "C -0.62 -2.54 -0.40"]}, "run_times": ["relaxation with r²SCAN+rVV10 in our DFT code (2 atoms): 4 s on 8 vCPUs (AMD EPYC).", "starting structures, relaxed by the learned potential PET-MAD-S 1.6 (72 atoms): 119 s on 4 vCPUs (AMD EPYC).", "r²SCAN+rVV10 relaxations in our DFT code, with searches for lower electronic states, 16 runs (72 to 73 atoms): 77 to 408 s each on 16 vCPUs (AMD EPYC, Intel Xeon).", "a search for resting places and paths, by the learned potential PET-MAD-S 1.6 (73 atoms): 1,959 s on 8 vCPUs (AMD EPYC).", "r²SCAN+rVV10 climbing elastic band in our DFT code, with a search for lower electronic states at its top, 5 runs (73 atoms): 923 to 1,710 s each on 16 vCPUs (AMD EPYC).", "single points in our DFT code, with searches for lower electronic states, by r²SCAN+rVV10, rev-vdW-DF2, RPBE, 4 runs (1 to 73 atoms): 60 to 608 s each on 16 vCPUs (AMD EPYC).", "HSE06+rVV10 single point in our DFT code, started from r²SCAN+rVV10's, with searches for lower electronic states, 3 runs (1 to 73 atoms): 14 to 43 s each on one H200.", "single points in our DFT code, with searches for lower electronic states, by r²SCAN+rVV10 (72 atoms): 314 s on 16 vCPUs (AMD EPYC).", "HSE06+rVV10 single point in our DFT code, started from r²SCAN+rVV10's, with searches for lower electronic states (72 atoms): 33 s on one H100.", "r²SCAN+rVV10 relaxation of the solid metal in our DFT code (1 atoms): 10 s on 8 vCPUs (AMD EPYC)."]}